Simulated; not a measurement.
{"material": "I-4 Ni₃P(110) on P6/mmm TaB₂(10-12)", "family": "joints between two conductors", "design": {"substrate": "TaB2", "film": "Ni3P", "fit": 1}, "method": "One abrupt interface between two stoichiometric slabs in vacuum, at 0 K, with the film strained to the substrate. Indices are on the axes of each space group's standard setting. Each crystal was relaxed beforehand in r²SCAN+rVV10 in VASP. The learned potential PET-MAD ranked its faces and endings, and with D3 chose the arrangement, and but for magnetic metals and some other magnets set the film's thinning and inner displacements and each slab's far face, which DFT holds as they are. r²SCAN+rVV10 in our DFT code (PAW, 480 eV, dipole correction) relaxed up to 6 Å on each side of the interface, and the same atoms of each slab alone, for up to three pairs of endings. The values are those of the pair with the highest work of separation less the cost of its two cuts, which is the potential's less what the bare slabs gain in DFT.", "check_against_measurements": {"summary": "The works were compared with published values for 30 pairs. The 6 pairs of solid elements, whose values rest on estimated surface energies, were 0.27 J/m² off (root mean square), but the 24 of a metal on a carbide, nitride or boride, mostly measured as liquid drops and then raised by 28% (the median by which the solid metals' calculated surface energies exceed their liquids' measured surface tensions), were 1.3 J/m² too high on average, and their differences hardly beat predicting none (1.15 against 1.26 J/m²). The work functions of 41 faces, nearly all of elements, were 0.31 eV off, and 0.11 eV too low on average. Works between other compounds, and the distance, are unchecked. About a fifth of the library was added after this comparison: most of its magnets, ordered alloys and semimetals, every crystal of over 24 atoms, and those with Pr, Nd or a noble gas.", "properties": {"work of separation": {"bar": "missed, with an error in a change of 1.18 J/m², against a bar of 0.45 and 1.44 for predicting no change", "least_change_taken_as_resolved": "1.45 J/m²"}, "contact potential": {"bar": "missed, with an error in a change of 0.41 eV, against a bar of 0.30 and 0.82 for predicting no change", "least_change_taken_as_resolved": "0.45 eV"}}}, "warnings": ["Nothing tests how far the two crystals would react in time, or whether this interface could be grown. Other faces, endings or oxygen contents can give very different values."], "caution": "Some of these results are doubtful; see the notes after them.", "substrate": {"formula": "TaB2", "space_group": "P6/mmm", "lattice_lengths_A": [3.082, 3.082, 3.31], "face": "(10-12)", "cells_in_the_ending": 1, "outer_planes_before_relaxing": "Ta, B at 0.5 Å, B at 0.9 Å, Ta at 1.4 Å", "on_the_relaxed_bare_face": "each element's outermost atom lies at a depth of 0.0 Å for Ta and 0.3 Å for B", "bare_work_function_eV": 4.06}, "film": {"formula": "Ni3P", "space_group": "I-4", "lattice_lengths_A": [8.844, 8.844, 4.317], "face": "(110)", "cells_in_the_ending": 1, "outer_planes_before_relaxing": "Ni₂, NiP at 0.4 Å, P at 1.0 Å, Ni at 1.3 Å", "on_the_relaxed_bare_face": "each element's outermost atom lies at a depth of 0.0 Å for Ni and 0.1 Å for P", "note": "The lattice lengths are the unstrained crystal's, and the bare levels the strained film's.", "bare_work_function_eV": 4.88}, "fit": "3 cells of Ni₃P(110) on 4 of TaB₂(10-12), with [1-13] along [5-4-1-3], in 77.4 Å² and 192 atoms; the film is strained by −1.4% and −3.0% in the plane and +2.7% along its normal", "values": {"work_of_separation_J_per_m2": 3.58, "shortest_distance_across_A": 2.04, "contact_potential_eV": 0.82}, "standard_errors": {}, "definitions": {"work_of_separation_J_per_m2": "The energy to part the interface into two relaxed slabs, with the film still strained.", "shortest_distance_across_A": "The shortest distance between an atom of the substrate and one of the film.", "contact_potential_eV": "The film's work function less the substrate's, on the bare faces that join."}, "search": ["the learned potential PET-MAD, with D3's dispersion, relaxed 32 placings of 2 pairs of endings, and has a work of separation of 3.81 J/m² for this one", "TaB₂ ends, before relaxing and in one cell of its face, in Ta, B at 0.5 Å, B at 0.9 Å, Ta at 1.4 Å", "Ni₃P ends, before relaxing and in one cell of its face, in Ni₂, NiP at 0.4 Å, P at 1.0 Å, Ni at 1.3 Å"], "other_endings": ["in the same DFT with TaB₂ ending in B, B at 0.5 Å, Ta at 0.9 Å, B at 1.4 Å, which ranks 0.93 J/m² behind: contact potential −0.13 eV and work of separation 2.67 J/m², with a bare work function of 5.01 eV for TaB₂ and Ni–B nearest across (its joined cell's furthest atom, of Ni, moved 0.35 Å)"], "bonding": "shortest distance across 2.04 Å (Ni–B, the film's atom first); contacts within 1.17 times their covalent radii and 0.7 Å of both atoms' shortest: Ni–B 11.6 per nm² at 2.04–2.37 Å, Ni–Ta 16.8 per nm² at 2.41–2.92 Å, P–Ta 6.5 per nm² at 2.50–3.13 Å", "structure": {"cell_A": [[6.164, 6.281, 0.0], [-6.164, 6.281, 0.0], [0.0, 0.0, 38.4]], "symbols": "B B Ta B B Ta B B Ta B B Ta B B Ta B B Ta B B Ta B B Ta B B Ta B B Ta B B Ta B B Ta B B Ta B B Ta B B Ta B B Ta B B Ta B B Ta B B Ta B B Ta B B Ta B B Ta B B Ta B B Ta B B Ta B B Ta B B Ta B B Ta B B Ta B B Ta B B Ta B B Ta Ni Ni P Ni P Ni Ni Ni Ni Ni Ni P Ni P Ni Ni Ni Ni P Ni P Ni Ni Ni Ni Ni Ni P Ni P Ni Ni Ni Ni P Ni P Ni Ni Ni Ni Ni Ni P Ni P Ni Ni Ni Ni P Ni P Ni Ni Ni Ni Ni Ni P Ni P Ni Ni Ni Ni P Ni P Ni Ni Ni Ni Ni Ni P Ni P Ni Ni Ni Ni P Ni P Ni Ni Ni Ni Ni Ni P Ni P Ni Ni", "substrate_atoms": 96, "positions_from_the_learned_potential_A": [[0.0, 10.73, 7.55], [4.62, 5.24, 7.8], [-1.54, 9.26, 8.38], [-1.54, 6.8, 8.6], [-3.08, 7.55, 9.05], [0.0, 11.49, 9.73], [0.0, 9.07, 10.16], [-1.54, 9.86, 10.62], [-1.54, 7.48, 11.06], [4.62, 5.12, 11.56], [3.08, 5.88, 12.02], [0.0, 9.77, 12.47], [-0.0, 7.38, 12.94], [-1.54, 8.13, 13.41], [4.63, 5.74, 13.88], [-1.54, 9.65, 14.36], [3.08, 4.12, 14.82], [-0.0, 8.03, 15.28], [-0.0, 11.93, 15.77], [-1.54, 6.41, 16.18], [-1.56, 10.32, 16.68], [-1.55, 7.96, 17.15], [-3.09, 8.69, 17.56], [-3.05, 6.33, 17.94], [3.08, 4.45, 7.55], [1.54, 5.24, 7.8], [1.54, 2.97, 8.38], [-4.62, 6.8, 8.6], [0.0, 1.27, 9.05], [3.08, 5.21, 9.73], [-3.08, 9.07, 10.16], [1.54, 3.58, 10.62], [-4.62, 7.48, 11.06], [1.54, 5.12, 11.56], [0.0, 5.88, 12.02], [3.08, 3.49, 12.47], [-3.08, 7.38, 12.94], [1.54, 1.85, 13.4], [1.54, 5.74, 13.87], [1.54, 3.36, 14.35], [0.01, 4.12, 14.81], [-3.08, 8.01, 15.27], [3.08, 5.65, 15.73], [-4.63, 6.42, 16.21], [1.55, 4.03, 16.68], [1.54, 1.68, 17.2], [-0.0, 2.42, 17.6], [-0.04, 0.12, 18.01], [-3.08, 4.45, 7.55], [-4.62, 5.24, 7.8], [1.54, 9.26, 8.38], [1.54, 6.8, 8.6], [0.0, 7.55, 9.05], [-3.08, 5.21, 9.73], [3.08, 9.07, 10.16], [1.54, 9.86, 10.62], [1.54, 7.48, 11.06], [-4.62, 5.12, 11.56], [0.0, 12.16, 12.02], [-3.08, 3.49, 12.47], [3.08, 7.39, 12.94], [1.54, 8.14, 13.41], [-4.63, 5.74, 13.89], [1.54, 9.65, 14.37], [-0.0, 10.41, 14.84], [3.08, 8.03, 15.28], [-3.09, 5.63, 15.74], [1.53, 6.43, 16.18], [1.54, 10.33, 16.7], [1.53, 7.99, 17.15], [-0.02, 8.71, 17.62], [-0.01, 6.38, 17.94], [0.0, 4.45, 7.55], [-1.54, 5.24, 7.8], [-1.54, 2.97, 8.38], [4.62, 6.8, 8.6], [3.08, 7.55, 9.05], [0.0, 5.21, 9.73], [0.0, 2.79, 10.16], [-1.54, 3.58, 10.62], [4.62, 7.48, 11.06], [-1.54, 5.12, 11.56], [-3.08, 5.88, 12.02], [-0.0, 3.49, 12.47], [-0.0, 1.1, 12.94], [-1.54, 1.85, 13.41], [-1.54, 5.74, 13.88], [-1.54, 3.36, 14.34], [-3.08, 4.12, 14.81], [0.01, 1.74, 15.28], [0.0, 5.64, 15.74], [4.62, 6.42, 16.19], [-1.52, 4.02, 16.61], [-1.54, 1.71, 17.18], [3.11, 8.73, 17.63], [3.07, 6.43, 17.9], [-0.21, 8.96, 30.85], [-2.61, 9.91, 30.8], [-0.85, 11.07, 30.68], [1.3, 2.6, 30.52], [-4.33, 6.8, 30.14], [-2.5, 7.9, 29.67], [0.05, 7.89, 28.7], [-1.2, 9.95, 28.68], [2.63, 3.65, 28.31], [1.4, 1.57, 28.18], [-2.16, 7.9, 27.3], [-0.32, 10.9, 26.96], [0.1, 8.81, 26.33], [-3.83, 6.87, 26.4], [-2.04, 9.92, 26.0], [1.73, 2.68, 25.97], [-0.29, 11.07, 24.64], [-2.69, 7.78, 24.61], [-0.9, 8.95, 24.26], [-4.81, 6.65, 24.22], [1.73, 2.53, 23.62], [3.59, 3.68, 23.38], [0.08, 9.96, 22.49], [-1.17, 7.79, 22.39], [-3.49, 7.86, 21.95], [1.27, 3.64, 21.75], [-2.06, 9.88, 21.1], [-0.21, 8.86, 20.68], [-0.11, 10.24, 18.98], [2.43, 2.87, 20.04], [-1.82, 8.3, 19.16], [-4.52, 7.16, 19.88], [-0.21, 0.58, 30.85], [3.56, 7.81, 30.8], [-0.85, 2.69, 30.68], [1.3, 6.78, 30.52], [1.84, 4.71, 30.14], [3.67, 5.81, 29.67], [0.05, 12.08, 28.7], [-1.2, 1.58, 28.68], [2.63, 7.84, 28.31], [1.4, 5.75, 28.18], [4.0, 5.8, 27.3], [-0.32, 2.53, 26.96], [0.1, 0.43, 26.33], [2.34, 4.77, 26.4], [4.12, 7.82, 26.0], [1.73, 6.87, 25.97], [-0.3, 2.7, 24.63], [3.49, 5.75, 24.64], [5.27, 6.88, 24.22], [1.36, 4.6, 24.27], [1.76, 6.74, 23.68], [3.62, 7.89, 23.19], [0.02, 1.61, 22.43], [4.97, 5.72, 22.35], [2.63, 5.6, 22.08], [1.49, 7.91, 21.84], [3.88, 8.06, 20.69], [-0.45, 0.59, 20.59], [-0.04, 2.66, 19.66], [2.26, 6.62, 20.26], [4.26, 5.52, 19.85], [1.44, 4.74, 19.5], [-0.21, 4.77, 30.85], [-2.61, 5.72, 30.8], [-0.85, 6.88, 30.68], [1.3, 10.97, 30.52], [1.84, 8.89, 30.14], [-2.5, 3.72, 29.67], [0.05, 3.7, 28.7], [-1.2, 5.77, 28.68], [-3.53, 5.74, 28.31], [1.4, 9.94, 28.18], [-2.16, 3.71, 27.3], [-0.32, 6.72, 26.96], [0.1, 4.62, 26.33], [2.34, 8.96, 26.4], [-2.04, 5.73, 26.0], [-4.44, 4.77, 25.97], [-0.29, 6.86, 24.66], [-2.68, 3.65, 24.6], [-0.92, 4.79, 24.2], [1.37, 8.81, 24.28], [-4.34, 4.58, 23.51], [-2.55, 5.76, 23.09], [0.07, 5.69, 22.48], [-1.31, 3.63, 22.28], [-3.59, 3.77, 21.49], [-4.87, 5.8, 21.78], [-2.4, 5.97, 20.56], [-0.69, 4.61, 20.45], [-0.01, 6.72, 20.33], [-4.36, 4.89, 19.7], [-2.47, 3.88, 19.12], [1.64, 8.49, 19.2]], "relaxed_positions_A": [[0.0, 10.73, 7.55], [4.62, 5.24, 7.8], [-1.54, 9.26, 8.38], [-1.54, 6.8, 8.6], [-3.08, 7.55, 9.05], [0.0, 11.49, 9.73], [0.0, 9.07, 10.16], [-1.54, 9.86, 10.62], [-1.54, 7.48, 11.06], [4.62, 5.12, 11.56], [3.08, 5.88, 12.02], [0.0, 9.77, 12.47], [0.0, 7.39, 12.95], [-1.54, 8.14, 13.4], [4.62, 5.74, 13.89], [-1.54, 9.66, 14.35], [3.08, 4.13, 14.82], [-0.01, 8.05, 15.26], [-0.0, 11.96, 15.77], [-1.55, 6.42, 16.2], [-1.55, 10.33, 16.64], [-1.56, 7.99, 17.15], [-3.1, 8.73, 17.56], [-3.08, 6.37, 17.96], [3.08, 4.45, 7.55], [1.54, 5.24, 7.8], [1.54, 2.97, 8.38], [-4.62, 6.8, 8.6], [0.0, 1.27, 9.05], [3.08, 5.21, 9.73], [-3.08, 9.07, 10.16], [1.54, 3.58, 10.62], [-4.62, 7.48, 11.06], [1.54, 5.12, 11.56], [0.0, 5.88, 12.02], [3.08, 3.49, 12.47], [-3.08, 7.38, 12.94], [1.54, 1.85, 13.4], [1.54, 5.74, 13.88], [1.54, 3.38, 14.34], [0.01, 4.12, 14.82], [-3.08, 8.04, 15.23], [3.08, 5.67, 15.75], [-4.63, 6.43, 16.22], [1.55, 4.05, 16.67], [1.55, 1.72, 17.2], [-0.0, 2.46, 17.61], [-0.02, 0.17, 18.03], [-3.08, 4.45, 7.55], [-4.62, 5.24, 7.8], [1.54, 9.26, 8.38], [1.54, 6.8, 8.6], [0.0, 7.55, 9.05], [-3.08, 5.21, 9.73], [3.08, 9.07, 10.16], [1.54, 9.86, 10.62], [1.54, 7.48, 11.06], [-4.62, 5.12, 11.56], [0.0, 12.16, 12.02], [-3.08, 3.49, 12.47], [3.08, 7.39, 12.94], [1.54, 8.14, 13.41], [-4.63, 5.74, 13.89], [1.54, 9.67, 14.37], [-0.0, 10.41, 14.84], [3.07, 8.04, 15.26], [-3.09, 5.66, 15.75], [1.53, 6.44, 16.2], [1.53, 10.34, 16.7], [1.52, 8.0, 17.17], [-0.02, 8.72, 17.63], [-0.02, 6.39, 17.96], [0.0, 4.45, 7.55], [-1.54, 5.24, 7.8], [-1.54, 2.97, 8.38], [4.62, 6.8, 8.6], [3.08, 7.55, 9.05], [0.0, 5.21, 9.73], [0.0, 2.79, 10.16], [-1.54, 3.58, 10.62], [4.62, 7.48, 11.06], [-1.54, 5.12, 11.56], [-3.08, 5.88, 12.02], [0.0, 3.49, 12.47], [-0.0, 1.1, 12.95], [-1.54, 1.85, 13.4], [-1.54, 5.74, 13.87], [-1.54, 3.38, 14.34], [-3.08, 4.13, 14.82], [-0.0, 1.75, 15.25], [-0.0, 5.66, 15.75], [4.62, 6.44, 16.22], [-1.53, 4.05, 16.6], [-1.54, 1.74, 17.2], [3.11, 8.75, 17.65], [3.07, 6.44, 17.93], [-0.19, 8.96, 30.93], [-2.59, 9.91, 30.87], [-0.83, 11.07, 30.75], [1.32, 2.6, 30.59], [-4.31, 6.8, 30.22], [-2.48, 7.91, 29.74], [0.08, 7.89, 28.77], [-1.18, 9.96, 28.76], [2.65, 3.65, 28.38], [1.42, 1.57, 28.25], [-2.14, 7.9, 27.37], [-0.3, 10.91, 27.03], [0.12, 8.81, 26.4], [-3.81, 6.87, 26.47], [-2.02, 9.92, 26.07], [1.75, 2.68, 26.04], [-0.26, 11.06, 24.69], [-2.66, 7.77, 24.65], [-0.88, 8.95, 24.31], [-4.79, 6.65, 24.28], [1.75, 2.54, 23.67], [3.61, 3.69, 23.42], [0.09, 9.95, 22.53], [-1.14, 7.79, 22.43], [-3.46, 7.85, 22.0], [1.3, 3.63, 21.77], [-2.09, 9.88, 21.14], [-0.22, 8.87, 20.7], [-0.12, 10.25, 18.98], [2.41, 2.84, 20.03], [-1.8, 8.34, 19.16], [-4.52, 7.13, 19.97], [-0.19, 0.59, 30.93], [3.58, 7.82, 30.87], [-0.83, 2.7, 30.75], [1.32, 6.79, 30.59], [1.86, 4.71, 30.22], [3.69, 5.81, 29.74], [0.08, 12.08, 28.77], [-1.18, 1.58, 28.76], [2.65, 7.84, 28.38], [1.42, 5.76, 28.25], [4.02, 5.81, 27.37], [-0.3, 2.53, 27.03], [0.12, 0.44, 26.4], [2.36, 4.78, 26.47], [4.14, 7.83, 26.07], [1.75, 6.87, 26.04], [-0.28, 2.7, 24.68], [3.51, 5.75, 24.7], [5.29, 6.88, 24.28], [1.37, 4.61, 24.31], [1.78, 6.75, 23.71], [3.65, 7.9, 23.25], [0.04, 1.6, 22.49], [4.99, 5.72, 22.41], [2.64, 5.61, 22.11], [1.51, 7.93, 21.86], [3.9, 8.06, 20.74], [-0.43, 0.62, 20.63], [-0.01, 2.69, 19.68], [2.26, 6.63, 20.28], [4.26, 5.57, 19.92], [1.47, 4.75, 19.5], [-0.19, 4.78, 30.93], [-2.59, 5.72, 30.87], [-0.83, 6.89, 30.75], [1.32, 10.97, 30.59], [1.86, 8.9, 30.22], [-2.48, 3.72, 29.74], [0.08, 3.7, 28.77], [-1.18, 5.77, 28.76], [-3.51, 5.75, 28.38], [1.42, 9.95, 28.25], [-2.14, 3.72, 27.37], [-0.3, 6.72, 27.03], [0.12, 4.63, 26.4], [2.36, 8.96, 26.47], [-2.02, 5.73, 26.07], [-4.42, 4.78, 26.04], [-0.26, 6.86, 24.71], [-2.66, 3.64, 24.66], [-0.91, 4.8, 24.25], [1.38, 8.81, 24.33], [-4.33, 4.58, 23.56], [-2.53, 5.76, 23.11], [0.07, 5.68, 22.51], [-1.3, 3.63, 22.34], [-3.56, 3.79, 21.51], [-4.86, 5.79, 21.83], [-2.35, 6.0, 20.56], [-0.66, 4.6, 20.51], [-0.0, 6.73, 20.35], [-4.36, 4.89, 19.7], [-2.46, 3.9, 19.13], [1.64, 8.5, 19.21]], "largest_force_eV_per_A": 0.032}, "notes_on_the_results": {"warnings": ["The joined cell has rearranged, moving an atom of Ni in Ni₃P by 1.2 Å, and another search could end elsewhere."]}, "run_times": ["structure search with the learned potential PET-MAD and D3 (192 atoms): 364 s on 16 vCPUs (AMD EPYC).", "r²SCAN+rVV10 relaxation of a slab in our DFT code, 5 runs (96 to 192 atoms): 63 to 424 s each on 16 vCPUs (AMD EPYC).", "r²SCAN+rVV10 single point of a slab in our DFT code, 5 runs (96 to 192 atoms): 33 to 499 s each on 16 vCPUs (AMD EPYC)."]}